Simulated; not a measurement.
{"formula": "Zn2GeO4", "space_group": "R-3", "property": "relaxed structure and ground state", "method": {"name": "BEEF-vdW", "program": "VASP 6.6.1", "in_general": "The crystal is relaxed with density functional theory in VASP, a plane-wave PAW code, using BEEF-vdW, a nonlocal van der Waals functional that was trained on molecules, solids and surfaces, with spin. DFT starts from a learned potential's guess (PET-MAD or PET-OMat) where that lies near the starting structure, and from the starting structure too where the guess goes far. A few collinear magnetic orders are tried wherever a moment survives, and the relaxation keeps the starting symmetry unless such an order lowers it. All this is at 0 K, for perfectly ordered crystals, without zero-point energy, spin–orbit coupling or a Hubbard U. VASP gives the energies, forces and stresses, and our own optimiser moves the atoms and the cell, with the stress corrected for the finite cutoff."}, "values": {"volume_Å3_per_atom": 14.02, "density_g_per_cm3": 4.52, "formation_energy_eV_per_atom": -1.568, "band_gap_eV": 2.06, "least_direct_gap_eV": 2.06, "magnetic_order": "none"}, "structure": {"cell": {"a": 14.502, "c": 9.699}, "sites": [["Zn", "18f", 0.0183, 0.2102, 0.0841], ["Zn", "18f", 0.0228, 0.2139, 0.4173], ["Ge", "18f", 0.0171, 0.2123, 0.7501], ["O", "18f", 0.0021, 0.3269, 0.7486], ["O", "18f", 0.0814, 0.2075, 0.9037], ["O", "18f", 0.0847, 0.2082, 0.5984], ["O", "18f", 0.1001, 0.215, 0.2493]], "relaxed_in": "BEEF-vdW", "starting_structure": "a measured one from the Crystallography Open Database", "before_relaxation": {"space_group": "R-3", "cell": {"a": 14.27, "c": 9.581}, "sites": [["Zn", "18f", 0.021, 0.215, 0.083], ["Zn", "18f", 0.021, 0.215, 0.417], ["Ge", "18f", 0.021, 0.215, 0.75], ["O", "18f", 0.001, 0.329, 0.75], ["O", "18f", 0.091, 0.221, 0.904], ["O", "18f", 0.091, 0.222, 0.597], ["O", "18f", 0.109, 0.223, 0.25]]}}, "measured": ["Measured at an unlisted temperature: a = 14.270 Å and c = 9.581 Å (Soviet Physics Crystallography 15, 387, 1970; COD 9014631). The relaxed volume is 4.5% larger. In the measured cell, the relaxed fractional coordinates put every atom within 0.18 Å of its measured place."], "notes_on_the_results": {"notes": ["Relaxed Zn₂GeO₄: space group R-3, 42 atoms in the primitive cell, 14.02 Å³ per atom, 4.52 g/cm³", "Neighbours: Zn1 and Zn2 have 4 O at 1.97 to 2.02 Å [ZnO₄ tetrahedron, angles 105 to 118°]. Ge has 4 O (2 at 1.78 and 2 at 1.79 Å) [GeO₄ tetrahedron, angles 106 to 112°]. O1, O2, O3 and O4 have 1 Ge at 1.78 to 1.79 Å and 2 Zn at 1.97 to 2.02 Å. The shortest Zn–Ge distance is 3.23 Å and Zn–Zn 3.23 Å.", "DFT ends in this structure both from the starting structure and from a learned potential's guess.", "Formation energy: −1.568 eV per atom, from hcp Zn (space group P6_3/mmc), Ge (space group Fd-3m) and O₂ molecules.", "Magnetism: no moments survive from a start with parallel spins.", "Band gap (BEEF-vdW): 2.06 eV, direct, at Γ."]}, "run_times": {"this_calculation": ["The learned potential PET-MAD, first guess at the structure, which DFT may not use (42 atoms): 16 s on 4 vCPUs (AMD EPYC).", "VASP, BEEF-vdW single point, 3 runs (42 atoms): from 2.7 min (2×2×2 k-mesh, spin-polarised, light settings) to 9.2 min (32 k-points) on 32 vCPUs, summing to 16 min.", "The learned potential PET-OMat, finite-difference Hessian to precondition DFT's relaxation, 2 runs (42 atoms): 15 to 18 s each on 4 vCPUs (Intel Xeon).", "VASP, BEEF-vdW relaxation, 2 runs (42 atoms, 2×2×2 k-mesh): 8.6 min (4 steps) and 18 min (7 steps) on 32 vCPUs (AMD EPYC).", "VASP, BEEF-vdW single point with band energies (42 atoms, 3×3×3 k-mesh, bands at 50 k-points): 22 min on 32 vCPUs (AMD EPYC).", "Together these used 35 vCPU-hours."]}}